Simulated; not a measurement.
{"formula": "MgTe", "space_group": "P6_3mc", "property": "dielectric response", "method": {"name": "r²SCAN perturbation theory for the field, and r²SCAN+rVV10 finite displacements for the vibrations, at 0 K", "program": "dft", "known_error": "In our tests against measurements, in r²SCAN, electronic permittivities of main-group and closed-shell compounds were typically 4% too high (65 crystals), and static ones under 20 were 4% off (85, mostly measured at room temperature)."}, "notes": ["The indices and the reflectance, at normal incidence, hold well below the gap and above the vibrations, and the polarisability is by Clausius and Mossotti's relation. A single permittivity is a mean over directions, and the single index and the reflectance follow from the mean electronic permittivity. The principal indices are listed lowest first, and the birefringence is their spread.", "Tensors have x along a and y in the plane of a and b, and a Born tensor is that of the atom at its site's listed position, with a row for each direction of the field.", "The listed frequencies are harmonic, at Γ and transverse, with each degenerate set given once. Stability away from Γ wasn't calculated.", "The static permittivity is for a cell that keeps its shape, so it leaves out any part from a piezoelectric strain.", "The values leave out spin–orbit coupling.", "The remaining notes are on the crystal's structure and ground state.", "The gap in r²SCAN+rVV10 is typically 20 to 30% too narrow, by our tests.", "With spin–orbit coupling a gap in r²SCAN+rVV10 is usually too narrow, so it needn't be nearer the real one than the gap without."], "structure": {"cell": {"a": 4.559, "c": 7.426}, "sites": [["Mg", "2b", "1/3", "2/3", 0], ["Te", "2b", "1/3", "2/3", 0.3762]], "relaxed_in": "r²SCAN+rVV10", "starting_structure": "a measured one from the Crystallography Open Database"}, "values": {"static_permittivity": 7.23, "electronic_permittivity": 4.96, "ionic_permittivity": 2.27, "refractive_index": 2.23, "principal_refractive_indices": [2.219, 2.219, 2.241], "birefringence": 0.022, "reflectance_below_the_gap": 0.144, "electronic_polarisability_Å3_per_formula_unit": 9.08, "static_permittivity_tensor": [[7.1, 0, 0], [0, 7.1, 0], [0, 0, 7.49]], "electronic_permittivity_tensor": [[4.92, 0, 0], [0, 4.92, 0], [0, 0, 5.02]], "born_charges_e": [{"site": "Mg", "mean": 1.91, "tensor": [[1.89, 0, 0], [0, 1.89, 0], [0, 0, 1.97]]}, {"site": "Te", "mean": -1.91, "tensor": [[-1.89, 0, 0], [0, -1.89, 0], [0, 0, -1.97]]}], "infrared_active_frequencies_cm-1": [238, 243], "permittivity_that_each_adds": [0.82, 1.45], "other_optical_frequencies_cm-1": [40, 120, 238, 268], "highest_polar_longitudinal_frequency_cm-1": 291}, "measured": ["Measured: static permittivity 6.1 (β, wurtzite).", "Measured on MgTe (phase not stated): zone-centre LO phonon 292 cm⁻¹ (300 K, Raman spectroscopy)."], "ground_state": {"method": "r²SCAN+rVV10", "program": "dft", "energy_above_hull_meV_per_atom": 0, "magnetic_order": "none"}, "notes_on_the_results": {"notes": ["Of the 2.27 that the ions add to the mean permittivity, 1.45 comes from the vibration at 243 cm⁻¹ (kinetic energy 84% Mg and 16% Te) and 0.82 from that at 238 cm⁻¹ (84% Mg and 16% Te). The polar vibrations' mean frequency, weighted by what each adds and taken over inverse squares, is 241 cm⁻¹.", "The lowest optical vibration's kinetic energy is 84% Te and 16% Mg, and the highest one's 98% Mg."]}, "run_times": {"this_property": ["r²SCAN+rVV10 finite-difference Γ-point phonons with their ground state (4 atoms, 75 k-points): 57 s on 4 vCPUs (AMD EPYC).", "r²SCAN DFPT permittivity and Born charges with their ground state (4 atoms, 75 k-points, 600-point k-mesh for the field's response in a reduced basis): 2.5 min on 4 vCPUs (Intel Xeon).", "Together these used 14 vCPU-minutes."]}}